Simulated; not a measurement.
{"formula": "BiMnSe2Br", "space_group": "C2/m", "property": "band gap", "method": {"name": "HSE06, without phonons or spin–orbit coupling, but for the values that name the coupling", "program": "dft", "known_error": "In our tests on 44 magnetic insulators of 3d metals, HSE06 missed the measured gap, mostly an edge of absorption, by 0.7 eV on average, and was usually too wide."}, "notes": ["Whether the gap is direct is judged in the zone of the magnetic cell, which is twice as large as the crystal's primitive cell and folds its bands.", "That is with the moments along c, and is only an estimate, since a magnet's band edges may be other states in the two methods.", "The remaining notes are on the crystal's structure and ground state.", "r²SCAN+rVV10 can choose the wrong magnetic order, or give one to a crystal that really has none."], "caution": "The crystal's structure or ground state is in some doubt; see the notes after the results.", "structure": {"cell": {"a": 12.978, "b": 4.021, "c": 9.817, "beta": 89.69}, "sites": [["Bi", "4i", 0.2816, 0, 0.2007], ["Mn", "2a", 0, 0, 0], ["Mn", "2c", 0, 0, 0.5], ["Se", "4i", 0.0715, 0, 0.7511], ["Se", "4i", 0.3641, 0, 0.944], ["Br", "4i", 0.3674, 0, 0.5654]], "relaxed_in": "r²SCAN+rVV10", "starting_structure": "a calculated one, made by putting other elements into a structure from the Materials Project or the Crystallography Open Database and relaxing it with the learned potential PET-OMat"}, "values": {"band_gap_eV": 1.98, "gap_type": "indirect", "least_direct_gap_eV": 2.1, "band_gap_with_spin_orbit_eV": 1.47}, "ground_state": {"method": "r²SCAN+rVV10", "program": "dft", "energy_above_hull_meV_per_atom": 0, "band_gap_eV": 1.4, "band_gap_with_spin_orbit_eV": 0.89, "magnetic_order": "antiferromagnetic"}, "notes_on_the_results": {"notes": ["The gap with spin–orbit coupling is HSE06's, less the 0.51 eV that the coupling takes from the gap in r²SCAN+rVV10 on this structure.", "The remaining notes are on the crystal's structure and ground state.", "The ground state's band edges weren't searched for again with spin–orbit coupling, so its gap with that may be too wide."]}, "run_times": {"this_property": ["HSE06 single point with band energies (20 atoms, 18 k-points, bands at 7 k-points, spin-polarised): 65 s on 32 vCPUs (Intel Xeon)."]}}